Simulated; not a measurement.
{"formula": "Sr2SmSbO6", "space_group": "P2_1/c", "property": "point defect", "of": {"defect": "Sr vacancy"}, "method": {"name": "r²SCAN supercell at one k-point, searched from several starting structures in PBEsol, corrected for its size, and set against HSE06's band edges", "program": "VASP 6.6.1, with our DFT code for the band edges and the permittivity, and pydefect 0.10.1 for the correction"}, "notes": ["Charges from +4 to −2 were calculated, in a supercell of 80 atoms whose images lie 11.7 Å apart. There, at one mean-value k-point, away from Γ, VASP relaxed 62 defect structures with PBEsol, and then, with r²SCAN, the best at each charge that the defect held. A relaxation stops, often at its first step in the second functional, once it is predicted to gain under 4 meV more in the first or 8 meV in the second, and that gain is counted. One that runs out of steps may have up to 50 meV left. The size correction (after Kumagai and Oba) uses a static permittivity of 15.8 to 18.6 by axis.", "Only the nearest neighbours are listed, so longer bonds may be left out.", "The remaining notes are on the crystal's structure and ground state.", "Sm is calculated as trivalent, with its 4f electrons held in the core, so their moment and levels are left out. Its PAW file is pslibrary's, regenerated with an added f projector that was set by agreement with VASP.", "Sm's empty 4f level may really lie below the conduction band, and narrow the gap.", "The gap in r²SCAN is usually too narrow, unless a real 4f level lies inside it.", "The ground state's values with spin–orbit coupling are our DFT code's without it, plus the changes that VASP finds in r²SCAN, since our DFT code can't add it with our PAW files that hold 4f electrons in the core."], "caution": "Some of these results are doubtful; see the notes after them.", "structure": {"cell": {"a": 5.859, "b": 5.948, "c": 10.159, "beta": 124.89}, "sites": [["Sr", "4e", 0.2602, 0.0388, 0.7503], ["Sm", "2a", 0, 0, 0], ["Sb", "2d", 0.5, 0, 0.5], ["O", "4e", 0.1845, 0.0268, 0.2691], ["O", "4e", 0.2714, 0.6933, 0.0429], ["O", "4e", 0.3582, 0.2276, 0.0473]], "relaxed_in": "r²SCAN", "starting_structure": "a calculated one from the Materials Project"}, "values": {"stable_charges": null, "transition_levels": null, "formation_energy_with_fermi_level_at_valence_band_top_eV": null, "formation_energy_with_fermi_level_in_mid_gap_eV": null}, "ground_state": {"method": "r²SCAN", "program": "our DFT code", "energy_above_hull_meV_per_atom": 0, "magnetic_order_without_4f_moments": "none"}, "notes_on_the_results": {"notes": ["The band edges are HSE06's, by our DFT code, 5.6 eV apart. Aligned by the mean electrostatic potential, HSE06's valence-band top lies 0.80 eV below r²SCAN's, and its conduction-band bottom 0.21 eV above r²SCAN's, whose gap is 4.61 eV with the supercell's settings. These values leave out spin–orbit coupling, which hardly changes the ground state's gap. The 4f electrons of Sm are held in the core, so any band edge, level or trapping that they would bring is left out. Unless it is said below, a deep level stays put while those edges move, so its depth changes by that edge's shift.", "The defect's levels aren't settled, since at a charge of +4 the whole cell rearranged. Started from the same rearrangement, the perfect supercell gains nothing that matters in PBEsol, so the rearrangement is the defect's own, and reaches too far for this cell.", "The study goes on without counting those runs of the defect, so none of the numbers below is settled. As the Fermi level rises through the gap, the defect's charge goes from +1 to −1, then −2. (+1/−1) isn't settled: it comes out 1.03 eV above the valence-band top and 4.60 eV below the conduction-band bottom, but would move towards the trapped hole's level by as much as that one is too deep, divided by its change of charge. The crossing (+1/−2) doesn't depend on that, and lies 1.18 eV above the valence-band top. (−1/−2) lies 1.47 eV above the valence-band top and 4.16 eV below the conduction-band bottom: its hole traps itself on a single O (one with 1 Sb, 1 Sm and 2 Sr neighbours). That comes from the closed shell's own orbital, counted from the band edge, which avoids the self-interaction that spreads such a carrier. This level moves with that edge, so HSE06's shift is no part of its depth.", "At a charge of −2, its 8 nearest O (at first 2.53 to 2.97 Å away) move about 0.2 Å outwards. At a charge of +1, with one unpaired electron and 90% of the atoms' spin on two O, one O atom nearby moves 1.4 Å, and then has 1 O at 1.33 Å, while one other O atom moves 0.7 Å. At a charge of −1 the defect has the trapped hole. 67% of its orbital is on one O, with 23% on another O nearby. The first O's bond to Sb, of 1.97 Å, lengthens by 0.06 Å, its bond to Sm, of 2.23 Å, lengthens by 0.17 Å, and its 2 bonds to Sr, of 2.73 to 2.94 Å, change by between −0.10 and +0.25 Å. The O moves 0.19 Å relative to those neighbours.", "Formation energy, not settled: 0.83 eV with the Fermi level in mid-gap (2.93 eV at the valence-band top and −4.80 eV at the conduction-band bottom), under the conditions of growth that favour the defect most, with a chemical potential, counted from the element at 0 K, of −5.41 eV for Sr, in equilibrium with O₂ gas at 1000 K and 1 bar, solid Sm₃SbO₇ from the Materials Project and solid Sr₂Sb₂O₇ from the Materials Project. Under the conditions that favour it least, it costs 2.52 eV more. Where the energy is below zero, the defect would form until it had moved the Fermi level.", "At a charge of −1 the defect can capture an electron from the conduction-band bottom, which frees 4.16 eV. Its luminescence isn't settled, since its levels aren't, so these numbers are only for information. The atoms then move, by 3.4 amu^½ Å in mass-weighted distance, and give 1.28 eV to phonons, so the emission peaks at 2.88 eV. Of that relaxation, 0.34 eV is the correction for the cell's size, mostly for the ions' polarisation beyond it. The motion and its forces are only those within the cell. By the forces that set off that motion, the phonons' mean energy is 51 meV, and so the Huang–Rhys factor is 25. That makes the band 0.60 eV wide at half its height in the cold, and 0.69 eV at 300 K. The two states' parabolas cross 1.6 eV up, which is the classical barrier to capture without light. Any error in HSE06's gap passes into these energies.", "At a charge of +4 at least one starting structure didn't settle, or rearranged the whole cell, and is left out. At a charge of 0 or above, the vacancy's holes can bond the anions around it in many ways. So further starting structures brought those anions together, or moved one towards the empty site. The most promising new structures, if any, were also relaxed in r²SCAN, and count where it finds them clearly lower. A still lower one isn't ruled out.", "These further numbers aren't settled. Another state at a charge of +4 isn't counted, since the whole cell rearranged. If it is counted, then by r²SCAN's own states, at +4, +2, +1, 0, −1 and −2, without the trapped one, (+4/+1) lies 0.23 eV above the valence-band top.", "The remaining notes are on the crystal's structure and ground state.", "Learned potentials relaxed some other structures of this formula and put them higher, and DFT didn't calculate them, so one may still be lower."], "on_the_method": {"known_error": "This sort of defect wasn't checked systematically, but donors' levels deeper than 0.1 eV were 0.4 eV from measured ones on average, and anion vacancies' 0.6 eV; formation energies were 0.5 eV off for Schottky and Frenkel pairs, nearly all in halides, and a like calculation of neutral oxygen vacancies was 0.8 eV off."}}, "run_times": {"this_property": ["Our DFT code, r²SCAN single point (20 atoms, 36 k-points): 9 s on 4 vCPUs (Intel Xeon).", "Our DFT code, HSE06 single point with band energies (20 atoms, 24 k-points, bands at 3 k-points): 2.2 min on 16 vCPUs (Intel Xeon).", "Our DFT code, r²SCAN single point with band energies (20 atoms, 64 k-points, bands at 4 k-points): 31 s on 4 vCPUs (Intel Xeon).", "Our DFT code, r²SCAN DFPT Γ-point phonons, permittivity and Born charges with their ground state (20 atoms, 36 k-points, 144-point k-mesh for the field's response in a reduced basis): 7.5 min on 16 vCPUs (AMD EPYC).", "pydefect, finite-size charge corrections, 56 runs: 1 to 4 s each on 4 vCPUs, summing to 2.1 min.", "Its runs, timed or not, include those on the perfect crystal, and any on an element, but not those behind its hull of competing phases."]}}